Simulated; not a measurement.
{"fragment": "HCOO", "formula": "CHO2", "covered_by": "CO*, 12 in the cell, or 10.7 a nm²", "face": "Mo(110)", "about": "Part of a network of reactions for the thermal atomic layer deposition of Mo on itself. The slab was cut from the crystal at rev-vdW-DF2's lattice (a = 3.149 Å), and is 6.7 Å thick, with its lowest 50% of atoms held. In rev-vdW-DF2's tests of this slab with Cl, CO and an adatom, a finer k-mesh than the energies' moved an energy of adsorption by up to 0.03 eV (1.5%), a wider cell (where the site was the same) by 0.02 eV (0.8%), and more held layers by 0.02 eV (0.9%), where the percentages are of those energies' mean size. ", "method": "Plane-wave PAW DFT in our DFT code. rev-vdW-DF2 made the structures and vibrations, from starts that learned potentials proposed, and r²SCAN+rVV10, optB88-vdW and RPBE are single points on those structures. optB88-vdW is close kin to rev-vdW-DF2, so their agreement shows little. RPBE has no dispersion, so it binds large fragments too weakly, to the slab and to each other. A star marks what is adsorbed. Energies are electronic, with no zero-point energy unless they say so. PET-MAD ran with D3 dispersion. The slab is Mo64, with its lowest 32 atoms held, in a cell of 1.12 nm² by 22.5 Å, with a dipole correction. Its k-mesh is 2×2 shifted for structures and 3×3 for energies, which are extrapolated from a Gaussian smearing of 0.2 eV. Each energy had a search for lower electronic states. rev-vdW-DF2's also tested for a magnet, and the other methods have spin only where it found one. In a bond or a structure the slab's atoms are marked (s) and the layer's (l), and z is from the slab's highest atom under the layer alone. Atoms count as bonded within 1.22 times the sum of their covalent radii plus 0.1 Å, and hollows of different stacking aren't told apart. Wavenumbers are with the slab held still, so by the reduced mass the stretch of a bond to one of its atoms is too low, by up to about half where that atom is much the lighter. The layer is held still too, so the stretch of a heavy atom's bond to one of its light atoms can be several times too low. The layer's copies are spectators, and whatever the equation names is added to them. Every structure has that same count, which stay whole on the slab but are arranged anew, and its energy is taken against the layer alone, as its own search arranged it, which needn't be the lowest way. What is added can squeeze the spectators into the rest of a small cell, which can cost more than on a wide face at this coverage. Only a metal atom that is added, bare or in a complex, may bond to spectators, and not if one of its ligands is their like. Any other bond to one counts as another species, and so as another step. Whether such a layer would form, or last at a process's temperature, isn't tested here.", "the_layer_alone_in_rev-vdW-DF2": {"copies_by_their_bonds": {"C to 1 Mo": 8, "C to 3 Mo": 4}}, "known_errors": ["Against 9 binding energies of H, O and small molecules on Ru, Rh and Ir, derived from measurements, the mean absolute error was 0.33 eV (29% of the mean size) in rev-vdW-DF2, 0.49 (43%) in r²SCAN+rVV10, 0.33 (29%) in optB88-vdW and 0.29 (25%) in RPBE. In rev-vdW-DF2, all of them were too strong. RPBE's error is mostly that of NH₃ and two alkanes, which it binds too weakly or not at all. In rev-vdW-DF2, 7 differences between them of over 0.2 eV (0.61 on average) were 25% off, and 100% had the right sign. So rev-vdW-DF2 missed our pass mark (0.2 eV and 25%, with differences under 50% off and 85% right in sign). Trends between faces are barely tested. No measured case had a halogen, a precursor or a large ligand, or was on Mo or a compound.", "That check is of clean faces. Among spectators only two values were checked, water's binding among O on Ru and CO's barrier to burning among O on Rh (with 0.44 of a layer, against the measured 0.5), and the mean absolute error was 0.18 eV (20% of the mean size) in rev-vdW-DF2, 0.33 (37%) in r²SCAN+rVV10, 0.18 (21%) in optB88-vdW and 0.27 (30%) in RPBE. These are too few for a pass.", "A lower arrangement may exist. A fragment that is no step's reactant has seldom had such a start.", "Of 161 random states and tops on covered faces, a search twice as long from another seed found one lower by over 0.1 eV for 29 (18%), by 1.12 eV at most, and only a higher one for 25. It found one for 1 of the 2 that had none.", "In 14 random cases with no spin in the narrower cells, VASP's r²SCAN+rVV10 gave the saddles' heights over their two ends within 0.008 eV of this program's on average (1.0% of their mean size), and 0.04 eV at worst."], "search": "The learned potential PET-MAD relaxed 72 starts, and then 32 changes to the lowest. Another learned potential relaxed the lowest again. DFT relaxed 5 of the proposed structures.", "reaction": "2 H2O(g) + CH4(g) → HCOO* + 3.5 H2(g)", "its_energy_eV": {"covered": {"rev-vdW-DF2": 0.88, "r²SCAN+rVV10": 0.92, "optB88-vdW": 0.78, "RPBE": 2.55, "range": "1.77 eV, 138% of their mean size (0.14 eV without RPBE)", "signs": "agree"}, "clean": {"rev-vdW-DF2": -0.16, "r²SCAN+rVV10": -0.11, "optB88-vdW": -0.26, "RPBE": 0.98}}, "rise_from_the_clean_face_eV": {"rev-vdW-DF2": 1.03, "r²SCAN+rVV10": 1.02, "optB88-vdW": 1.04, "RPBE": 1.57, "range": "0.55 eV, 47% of their mean size (0.02 eV without RPBE)", "signs": "agree"}, "in_rev-vdW-DF2": {"bonded": "O to 1 Mo (×2)", "bonded_on_the_clean_face": "O to 2 Mo (×2); C to 2 Mo", "bonds_to_the_slab_Å": {"O1–Mo(s)": [2.09], "O4–Mo(s)": [2.09]}, "own_bonds_Å": {"O1–C2": 1.27, "C2–H3": 1.1, "C2–O4": 1.27}, "bader_charge_e": -0.61, "bader_charges_e": {"O1": -1.15, "C2": 1.55, "H3": 0.14, "O4": -1.15}, "work_function_eV": {"the_layer_alone": 6.63, "with_it": 6.33}, "wavenumbers_cm-1": "176 180 205 337 351 396 739 957 1302 1308 1441 3045", "to_the_nearest_spectators_Å": ["C2–O(l) 2.70", "C2–O(l) 2.71", "O1–C(l) 2.85"], "structure_Å": "O1 0.00 0.00 2.05; C2 0.10 -1.11 2.66; H3 0.09 -1.11 3.76; O4 0.20 -2.22 2.04; Mo(s) -0.36 0.23 0.00; Mo(s) 0.57 -2.40 -0.01; O(l) 2.79 -1.21 2.88; O(l) -2.60 -0.98 2.88; C(l) -0.55 2.80 1.89"}, "run_times": ["a search for a fragment's layers with the learned potential PET-MAD (104 atoms): 2,762 s on 16 vCPUs (AMD EPYC).", "anneals by molecular dynamics, and relaxations with a learned potential, and not DFT (88 atoms): 91 s on one shared H100.", "relaxations with a learned potential, and not DFT, 2 runs (88 to 92 atoms): 1 s each on one shared H100.", "rev-vdW-DF2 relaxation of a slab in our DFT code, 9 runs (88 to 92 atoms): 81 to 448 s each on 16 vCPUs (AMD EPYC, Intel Xeon).", "rev-vdW-DF2 single point on a slab in our DFT code, with a search for lower electronic states, 3 runs (88 to 92 atoms): 35 to 661 s each on 16 vCPUs (AMD EPYC, Intel Xeon).", "a search for a fragment's poses with the learned potential PET-MAD (68 atoms): 319 s on 16 vCPUs (AMD EPYC).", "a search for a fragment's poses among spectators with the learned potential PET-MAD (92 atoms): 631 s on 16 vCPUs (AMD EPYC).", "r²SCAN+rVV10 single point on a slab in our DFT code, with a search for lower electronic states, 2 runs (88 to 92 atoms): 129 to 151 s each on 16 vCPUs (AMD EPYC).", "optB88-vdW single point on a slab in our DFT code, with a search for lower electronic states, 2 runs (88 to 92 atoms): 51 to 55 s each on 16 vCPUs (AMD EPYC).", "RPBE single point on a slab in our DFT code, with a search for lower electronic states, 2 runs (88 to 92 atoms): 42 to 118 s each on 16 vCPUs (AMD EPYC, Intel Xeon).", "rev-vdW-DF2 force constants of an adsorbate by finite differences in our DFT code (92 atoms): 487 s on 16 vCPUs (Intel Xeon)."]}